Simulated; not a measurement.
{"formula": "C9H6EuN3O7", "space_group": "P-1", "property": "magnetic ordering temperature, exchange couplings and magnons", "method": {"name": "r²SCAN+U (U = 5.4 eV on Eu) linear response, with a classical Monte Carlo", "program": "The DFT code and UppASD 6.0.2", "known_error": "Our tests had too few crystals with such spins to give its error."}, "notes": ["These values belong to the calculated collinear order, which may well not be the real one, and another order would have others.", "The spins are turned slightly, with all the electrons free to relax, and the energy is mapped on E = −Σ J e·e over pairs of unit vectors, so a positive J favours parallel spins.", "The response is on a k-mesh of 40 points, with 532 empty bands and a smearing of 0.05 eV.", "The Curie–Weiss temperature is much rougher than an ordering temperature, and can have the wrong sign where couplings compete.", "With the same couplings, quantum spins S would have mean-field and Curie–Weiss temperatures (S + 1)/S times as large as these classical ones.", "The model leaves out the spins' dipolar energy, which matters where they order at a few kelvin.", "With a U the couplings and magnons may still be too strong. Classical spins order too low, which can hide that in the temperature.", "The remaining notes are on the crystal's structure and ground state.", "r²SCAN puts Eu's filled 4f levels too high, which narrows the gap of a compound of divalent Eu or closes it, and its volume can be 5% too small. It also binds trivalent Eu too weakly, by about 0.6 eV for each Eu atom beyond its usual error, in our test against measurement.", "Beside the open 4f shell of trivalent Ce, Eu or Yb, the gap in r²SCAN+rVV10 usually opens at the 4f levels, and was 4 to 8 times too narrow in our tests on five oxides.", "r²SCAN+rVV10 can choose the wrong magnetic order, or give one to a crystal that really has none."], "caution": "Some of these results are doubtful; see the notes after them.", "structure": {"cell": {"a": 7.02, "b": 7.93, "c": 10.137, "alpha": 92.49, "beta": 100.06, "gamma": 103.52}, "sites": [["Eu", "2i", 0.214, 0.2104, 0.0804], ["C", "2i", 0.0587, 0.8794, 0.2378], ["C", "2i", 0.093, 0.5507, 0.9741], ["C", "2i", 0.1507, 0.7491, 0.4884], ["C", "2i", 0.166, 0.9999, 0.3534], ["C", "2i", 0.2097, 0.9358, 0.4785], ["C", "2i", 0.3026, 0.0536, 0.5904], ["C", "2i", 0.3075, 0.281, 0.4428], ["C", "2i", 0.3503, 0.2292, 0.5726], ["C", "2i", 0.4957, 0.0424, 0.9326], ["O", "2i", 0.013, 0.9399, 0.123], ["O", "2i", 0.0752, 0.6806, 0.9118], ["O", "2i", 0.1818, 0.6767, 0.5945], ["O", "2i", 0.2478, 0.4945, 0.9989], ["O", "2i", 0.4062, 0.1614, 0.9173], ["O", "2i", 0.4215, 0.0174, 0.1523], ["O", "2i", 0.4663, 0.6008, 0.8001], ["N", "2i", -0.0059, 0.2886, 0.7511], ["N", "2i", 0.0543, 0.6542, 0.3712], ["N", "2i", 0.2179, 0.1706, 0.3352], ["H", "2i", -0.0105, 0.5246, 0.3763], ["H", "2i", 0.3365, 0.0072, 0.6884], ["H", "2i", 0.3465, 0.4177, 0.4245], ["H", "2i", 0.3759, 0.6526, 0.74], ["H", "2i", 0.3904, 0.5523, 0.8685], ["H", "2i", 0.4175, 0.3252, 0.6577]], "relaxed_in": "r²SCAN+rVV10", "starting_structure": "a measured one from the Crystallography Open Database"}, "values": {"curie_temperature_K": null}, "ground_state": {"method": "r²SCAN+rVV10", "program": "dft", "energy_above_hull_meV_per_atom": 178, "magnetic_order": "ferromagnetic", "kind_of_order_is_decided_in_this_method": false}, "notes_on_the_results": {"notes": ["None of the figures below is given as a value, since its Eu has the moment of the trivalent ion, whose real orbital moment cancels its spin, so that the real crystal may lack the model's spins on Eu.", "In this calculation it is an insulator. Its spins are Eu 6.00 μB, with what they induce around them.", "The chief couplings in meV, each with the first atom's number of such neighbours: Eu–Eu −0.12 (1 at 3.99 Å), −0.09 (1 at 6.17 Å), −0.06 (1 at 6.17 Å).", "All of one atom's couplings add up to: Eu −0.27 meV. The model fades them out between 7 and 14 Å, and each sum is of the faded ones, though the chief couplings are given whole.", "Cooled in UppASD, the model ends in a spiral or canted state, 0.27 meV per spin below this order. In that state the Eu–Eu pairs at 3.99 Å that are parallel in this order have a mean cosine of −1.00, and the Eu–Eu pairs at 6.17 Å that are parallel in this order have a mean cosine of −1.00.", "In a classical Monte Carlo (UppASD) the cooled state orders at 0.35 K, against 1.1 K in mean field. That state isn't the collinear order that was calculated. Couplings from small turns may not hold so far from the calculated order, so they suggest only that turning some spins would lower it. In one direction its order has next to no stiffness, since its layers or chains are hardly coupled or since couplings cancel, and a lone layer or chain of such spins never quite orders. So the Monte Carlo's figure is only an estimate: the temperature at which the order spreads across the finite sample that was simulated, or across one of its layers. Whether and where the real crystal orders would depend on its anisotropy and on quantum fluctuations, which are left out. The Curie–Weiss temperature is −1.1 K.", "In our tests this response put near neighbours' couplings up to about 4 meV too far in favour of the order that it started from. With couplings as weak as these, that can decide whether the order is stable, and raise its temperature and its magnons' energies and speeds.", "The remaining notes are on the crystal's structure and ground state.", "Its Eu has a moment of about 6 μB, which marks it as trivalent, or nearly so. The real trivalent ion has no moment in its ground state, since its orbital moment, which is left out here, cancels its spin. r²SCAN+rVV10 also puts its one empty majority-spin 4f level at or just above the Fermi level, which closes any real gap or makes it far too narrow.", "The magnetic order is undecided, since the lowest states are too close to rank with confidence."]}, "run_times": {"this_property": ["r²SCAN+U single point (52 atoms, 30 k-points, spin-polarised, light settings): 32 s on 16 vCPUs (AMD EPYC).", "r²SCAN+U single point with exchange couplings (52 atoms, 40 k-points, spin-polarised): 19 min on 32 vCPUs (Intel Xeon).", "UppASD, classical Heisenberg Monte Carlo temperature scan with the model's ground state (2 spins and 44 couplings per cell, supercells of some thousands of spins): 33 s on 16 vCPUs (Intel Xeon).", "Together these used 11 vCPU-hours."]}}